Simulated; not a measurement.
{"formula": "KCN", "space_group": "Pmmn", "property": "Seebeck coefficient against doping and temperature", "of": {"carriers": "electrons"}, "method": {"name": "Boltzmann equation at a constant relaxation time, on r²SCAN's bands with spin–orbit coupling", "program": "The DFT code and BoltzTraP2 26.3.1", "known_error": "In our only tests with gaps over 1 eV in r²SCAN, on three oxides and TiCoSb, whose gaps reach 2.2 eV, it fell short of all 14 measured coefficients, typically by a third."}, "notes": ["BoltzTraP2 interpolated the bands from 199 k-points that symmetry leaves distinct, and misses further points near the edges by about 1 meV.", "Each mass is that of one parabolic band with as many electrons and the same conductivity or Seebeck coefficient.", "The values without an axis are for grains of all orientations side by side.", "While one sign of carrier conducts, the coefficient depends on how the relaxation time changes with energy, and not on its length. The second set of values has scattering in proportion to the density of states, which in doped crystals missed measurements by more, nearly always falling short, and sometimes had the wrong sign.", "Doping only moves the Fermi level in the static crystal's bands, which is crude at 10²¹ per cm³. Phonon drag and polarons are left out, and whether the crystal can be so doped or so heated isn't calculated.", "The remaining notes are on the crystal's structure and ground state.", "The gap in r²SCAN is typically 20 to 30% too narrow, by our tests."], "structure": {"origin_choice": 2, "cell": {"a": 4.199, "b": 6.085, "c": 5.3}, "sites": [["K", "2a", 0.25, 0.25, 0.225], ["C", "2b", 0.25, 0.75, 0.3593], ["N", "2b", 0.25, 0.75, 0.1387]], "relaxed_in": "r²SCAN", "starting_structure": "a calculated one from the Materials Cloud three-dimensional crystals database, as copied in the data set Massive Atomic Diversity"}, "values": {"net_doping_per_cm3": [1e+18, 1e+19, 1e+20, 1e+21], "seebeck_coefficient_microvolt_per_K": {"300 K": [-549, -352, -170, -69], "600 K": [-661, -463, -272, -127], "900 K": [-734, -536, -342, -172]}, "seebeck_coefficient_with_scattering_by_density_of_states_microvolt_per_K": {"300 K": [-491, -295, -119, 2], "600 K": [-582, -384, -192, -42], "900 K": [-643, -445, -251, -87]}, "seebeck_coefficient_by_axis_microvolt_per_K": {"a": {"300 K": [-544, -347, -164, -61], "600 K": [-652, -454, -263, -124], "900 K": [-731, -534, -340, -177]}, "b": {"300 K": [-551, -355, -172, -70], "600 K": [-663, -465, -274, -124], "900 K": [-730, -532, -337, -163]}, "c": {"300 K": [-547, -350, -168, -73], "600 K": [-666, -469, -279, -147], "900 K": [-758, -560, -367, -204]}}, "conductivity_over_relaxation_time_1e18_per_ohm_m_s": {"300 K": [0.022, 0.22, 2.1, 17], "600 K": [0.019, 0.19, 1.9, 16], "900 K": [0.017, 0.17, 1.6, 14]}, "conductivity_over_relaxation_time_by_axis_1e18_per_ohm_m_s": {"a": {"300 K": [0.016, 0.16, 1.6, 11], "600 K": [0.014, 0.14, 1.3, 10], "900 K": [0.011, 0.11, 1.1, 9.7]}, "b": {"300 K": [0.04, 0.4, 4.0, 34], "600 K": [0.037, 0.36, 3.6, 31], "900 K": [0.032, 0.31, 3.1, 27]}, "c": {"300 K": [0.0083, 0.083, 0.8, 6.3], "600 K": [0.0073, 0.073, 0.72, 6.3], "900 K": [0.0068, 0.068, 0.67, 6.4]}}, "fermi_level_above_the_conduction_band_bottom_eV": {"300 K": [-0.1, -0.04, 0.04, 0.19], "600 K": [-0.26, -0.14, -0.01, 0.16], "900 K": [-0.46, -0.28, -0.09, 0.13]}, "conductivity_mass_in_electron_masses": {"300 K": [1.3, 1.3, 1.3, 1.6], "600 K": [1.5, 1.5, 1.5, 1.8], "900 K": [1.7, 1.7, 1.7, 1.9]}, "seebeck_mass_in_electron_masses": {"300 K": [1.5, 1.5, 1.6, 2.4], "600 K": [1.8, 1.8, 1.9, 2.4], "900 K": [2.2, 2.2, 2.2, 2.5]}, "highest_power_factor_over_relaxation_time_1e10_W_per_m_K2_s": {"300 K": 8.1, "600 K": 25, "900 K": 43}, "doping_at_that_power_factor_per_cm3": {"300 K": 1e+21, "600 K": 1e+21, "900 K": 1e+21}, "seebeck_coefficient_at_that_power_factor_microvolt_per_K": {"300 K": -69, "600 K": -127, "900 K": -172}, "with_a_coefficient_of_at_least_100_microvolt_per_K": {"highest_power_factor_over_relaxation_time_1e10_W_per_m_K2_s": {"300 K": 6.5}, "doping_at_that_power_factor_per_cm3": {"300 K": 3e+20}, "seebeck_coefficient_at_that_power_factor_microvolt_per_K": {"300 K": -102}}, "gap_of_these_bands_eV": 5.68}, "ground_state": {"method": "r²SCAN", "program": "dft", "energy_above_hull_meV_per_atom": 121, "magnetic_order": "none"}, "notes_on_the_results": {"notes": ["The bands have a gap of 5.68 eV, against a gap of 5.68 eV without spin–orbit coupling.", "Within 0.3 eV of their bottom, the conduction bands have minima at Γ (one valley).", "The highest power factor is sought among the dopings of 10¹⁷ to 10²¹ per cm³ that give the coefficient the carriers' own sign, and leave the Fermi level within 0.5 eV of the gap. At 300, 600 and 900 K it is still rising at one of those limits. At 300 K its coefficient is under 100 μV/K in size, so the carriers' own conduction of heat would leave a poor thermoelectric."]}, "run_times": {"this_property": ["r²SCAN+SOC single point with band energies, 2 runs (6 atoms, 72 k-points): 9 s (bands at 154 k-points) and 15 s (bands at 60 k-points) on 16 vCPUs (Intel Xeon).", "r²SCAN+SOC single point with band energies (6 atoms, 72 k-points, bands at 25 k-points): 10 s on 4 vCPUs (Intel Xeon).", "BoltzTraP2, band interpolation and Boltzmann transport (6 atoms, 7 bands, 199 irreducible k-points): 4 s on 4 vCPUs (AMD EPYC).", "BoltzTraP2, band interpolation and search for valleys (6 atoms, 7 bands, 199 irreducible k-points): 2 s on 4 vCPUs (AMD EPYC).", "Together these used 7.5 vCPU-minutes."]}}